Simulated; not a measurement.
{"formula": "Ag2BeSnS4", "space_group": "I-42m", "property": "band gap under pressure", "method": {"name": "r²SCAN, from cells of slightly less and more volume with the shape and atoms relaxed, at 0 K", "program": "dft", "known_error": "In our tests of r²SCAN on nine mostly stiff crystals without moments, the gap's dE/d ln V was on average 1.0 eV from the measured one and its dE/dP 7 meV per GPa, though a soft crystal's error per GPa can be many times that."}, "notes": ["The slopes leave out spin–orbit coupling, which can change them.", "The remaining notes are on the crystal's structure and ground state.", "r²SCAN puts Cu's and Ag's filled d levels too high, so such a compound's gap is typically 0.6 to 1.1 eV too narrow, and can close."], "structure": {"cell": {"a": 5.25, "c": 12.269}, "sites": [["Ag", "4d", 0, 0.5, 0.25], ["Be", "2a", 0, 0, 0], ["Sn", "2b", 0, 0, 0.5], ["S", "8i", 0.2258, 0.2258, 0.108]], "relaxed_in": "r²SCAN", "starting_structure": "a calculated one, made by putting other elements into a structure from the Materials Project or the Crystallography Open Database and relaxing it with the learned potential PET-OMat"}, "values": {"gap_slope_with_pressure_meV_per_GPa": 22.4, "gap_slope_with_log_volume_eV": -1.49, "least_direct_gap_slope_with_log_volume_eV": -1.49, "hydrostatic_bulk_modulus_GPa": 66.2}, "ground_state": {"method": "r²SCAN", "program": "dft", "energy_above_hull_meV_per_atom": 36, "band_gap_eV": 0.79, "band_gap_with_spin_orbit_eV": 0.78, "magnetic_order": "none"}, "notes_on_the_results": {"notes": ["With 2% less and more volume (steps of 0.02 in ln V), and the shape and atoms relaxed, the pressure changes by +1.38 and −1.27 GPa, which is a bulk modulus of 66.2 GPa. Each 1% of volume changes a by 0.38% and c by 0.23%.", "The r²SCAN gap changes by +30 meV when squeezed and by −30 meV when stretched, so dE/d ln V is −1.49 eV and dE/dP is 22.4 meV per GPa.", "The gap stays direct, so the least direct gap has nearly the same slope."]}, "run_times": {"this_property": ["r²SCAN relaxation in a fixed cell, 5 runs (8 atoms, 243 k-points): from 12 s (1 step) to 24 s (3 steps) on 4 vCPUs (AMD EPYC), summing to 84 s.", "r²SCAN single point with band energies, 3 runs (8 atoms, 147 k-points): from 10 s to 12 s (both of those: bands at 39 k-points) on 4 vCPUs (AMD EPYC), summing to 33 s.", "Together these used 7.8 vCPU-minutes."]}}